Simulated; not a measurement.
{"material": "Cmcm BaPd(010) on Im-3m W(110)", "family": "joints between two conductors", "design": {"substrate": "W", "film": "BaPd", "fit": 1}, "method": "One abrupt interface between two stoichiometric slabs in vacuum, at 0 K, with the film strained to the substrate. Each crystal was relaxed beforehand in r²SCAN+rVV10 in VASP. The learned potential PET-MAD ranked its faces and endings, and with D3 chose the arrangement, and but for a ferromagnet set the film's thinning and inner displacements and each slab's far face, which DFT holds as they are. r²SCAN+rVV10 in our DFT code (PAW, 480 eV, dipole correction) relaxed up to 6 Å on each side of the interface, and the same atoms of each slab alone, for up to three pairs of endings. The values are those of the pair with the highest work of separation less what its two cuts cost in the potential.", "check_against_measurements": {"summary": "The works were compared with published values for 30 pairs. The 6 pairs of solid elements, whose values rest on estimated surface energies, were 0.27 J/m² off (root mean square), but the 24 of a metal on a carbide, nitride or boride, mostly measured as liquid drops and then raised by 28% (the median by which the solid metals' calculated surface energies exceed their liquids' measured surface tensions), were 1.3 J/m² too high on average, and their differences hardly beat predicting none (1.15 against 1.26 J/m²). The work functions of 41 faces, nearly all of elements, were 0.31 eV off, and 0.11 eV too low on average. Works between other compounds, and the distance, are unchecked. About a fifth of the library was added after this comparison: most of its magnets, ordered alloys and semimetals, every crystal of over 24 atoms, and those with Pr, Nd or a noble gas.", "properties": {"work of separation": {"bar": "missed, with an error in a change of 1.18 J/m², against a bar of 0.45 and 1.44 for predicting no change", "least_change_taken_as_resolved": "1.45 J/m²"}, "contact potential": {"bar": "missed, with an error in a change of 0.41 eV, against a bar of 0.30 and 0.82 for predicting no change", "least_change_taken_as_resolved": "0.45 eV"}}}, "warnings": ["Nothing tests whether the two crystals would react, or whether this interface could be grown. Other faces, endings or oxygen contents can give very different values."], "caution": "Some of these results are doubtful; see the notes after them.", "substrate": {"formula": "W", "space_group": "Im-3m", "lattice_lengths_A": [3.159, 3.159, 3.159], "face": "(110)", "cells_in_the_ending": 1, "outer_planes_before_relaxing": "W, W at 2.2 Å", "bare_work_function_eV": 4.98}, "film": {"formula": "BaPd", "space_group": "Cmcm", "lattice_lengths_A": [4.395, 11.812, 4.611], "face": "(010)", "cells_in_the_ending": 1, "outer_planes_before_relaxing": "Ba, Pd at 0.8 Å, Pd at 2.5 Å", "bare_work_function_eV": 2.19}, "fit": "2 cells of BaPd(010) on 6 of W(110), with [100] along [1-10], in 42.3 Å² and 52 atoms; the film is strained by +2.8% and +1.7% in the plane and −3.0% along its normal", "values": {"work_of_separation_J_per_m2": 1.91, "shortest_distance_across_A": 2.56, "contact_potential_eV": -2.79}, "standard_errors": {}, "definitions": {"work_of_separation_J_per_m2": "The energy to part the interface into two relaxed slabs, with the film still strained.", "shortest_distance_across_A": "The shortest distance between an atom of the substrate and one of the film.", "contact_potential_eV": "The film's work function less the substrate's, on the bare faces that join."}, "search": ["the learned potential PET-MAD, with D3's dispersion, relaxed 32 placings, and has a work of separation of 2.06 J/m² for this one", "BaPd ends, before relaxing and in one cell of its face, in Ba, Pd at 0.8 Å, Pd at 2.5 Å"], "other_endings": [], "bonding": "shortest distance across 2.56 Å (Pd–W, the film's atom first); contacts within 1.17 times their covalent radii and 0.7 Å of both atoms' shortest: Pd–W 18.9 per nm² at 2.56–3.17 Å, Ba–W 7.1 per nm² at 2.98–3.43 Å", "structure": {"cell_A": [[-3.648, 2.579, 0.0], [-5.471, -7.738, 0.0], [0.0, 0.0, 35.84]], "symbols": "W W W W W W W W W W W W W W W W W W W W W W W W W W W W W W W W W W W W Ba Pd Pd Ba Ba Pd Pd Ba Ba Pd Pd Ba Ba Pd Pd Ba", "substrate_atoms": 36, "positions_from_the_learned_potential_A": [[-5.47, -3.87, 6.61], [-6.38, -5.16, 8.76], [-5.47, -3.87, 10.99], [-6.39, -5.17, 13.24], [-5.48, -3.88, 15.44], [-6.37, -5.13, 17.71], [-2.73, -3.87, 6.61], [-7.29, -2.58, 8.76], [-6.38, -1.29, 10.99], [-3.65, -5.16, 13.23], [-2.74, -3.87, 15.4], [-3.63, -5.12, 17.65], [-3.65, -1.29, 6.61], [-4.56, -2.58, 8.76], [-3.65, -1.29, 10.99], [-4.56, -2.58, 13.21], [-3.64, -1.27, 15.44], [-4.56, -2.57, 17.5], [-0.91, -1.29, 6.61], [-5.47, 0.0, 8.76], [-4.56, 1.29, 10.99], [-1.82, -2.57, 13.23], [-0.91, -1.28, 15.49], [-1.85, -2.61, 17.66], [-7.29, -6.45, 6.61], [-2.73, 0.0, 8.76], [-7.3, -6.45, 10.99], [-2.73, 0.01, 13.24], [-7.3, -6.45, 15.52], [-2.76, -0.03, 17.72], [-4.56, -6.45, 6.61], [-9.12, -5.16, 8.76], [-8.21, -3.87, 10.99], [-5.47, -7.74, 13.25], [-4.57, -6.45, 15.48], [-5.47, -7.73, 17.74], [-8.1, -3.72, 29.23], [-4.9, -3.08, 28.21], [-6.27, -5.02, 26.83], [-6.73, -1.8, 25.99], [-6.24, -4.98, 23.61], [-7.13, -2.36, 22.39], [-7.97, -3.54, 19.91], [-4.64, -2.7, 20.47], [-5.36, 0.14, 29.23], [-2.17, 0.79, 28.21], [-3.54, -1.15, 26.83], [-4.0, 2.07, 25.99], [-3.55, -1.16, 23.47], [-0.6, -0.84, 22.69], [-4.76, 1.01, 19.91], [-7.3, -6.45, 20.71]], "relaxed_positions_A": [[-5.47, -3.87, 6.61], [-6.38, -5.16, 8.76], [-5.47, -3.87, 10.99], [-6.39, -5.16, 13.23], [-5.48, -3.88, 15.45], [-6.37, -5.14, 17.69], [-2.73, -3.87, 6.61], [-7.29, -2.58, 8.76], [-6.38, -1.29, 10.99], [-3.65, -5.17, 13.22], [-2.74, -3.87, 15.39], [-3.63, -5.13, 17.65], [-3.65, -1.29, 6.61], [-4.56, -2.58, 8.76], [-3.65, -1.29, 10.99], [-4.56, -2.58, 13.21], [-3.63, -1.27, 15.46], [-4.56, -2.57, 17.5], [-0.91, -1.29, 6.61], [-5.47, 0.0, 8.76], [-4.56, 1.29, 10.99], [-1.82, -2.57, 13.23], [-0.91, -1.29, 15.49], [-1.84, -2.61, 17.66], [-7.29, -6.45, 6.61], [-2.73, 0.0, 8.76], [-7.3, -6.45, 10.99], [-2.73, 0.01, 13.23], [-7.29, -6.44, 15.52], [-2.75, -0.02, 17.7], [-4.56, -6.45, 6.61], [-9.12, -5.16, 8.76], [-8.21, -3.87, 10.99], [-5.47, -7.74, 13.24], [-4.56, -6.45, 15.48], [-5.47, -7.74, 17.73], [-8.11, -3.75, 29.31], [-4.92, -3.1, 28.3], [-6.29, -5.04, 26.92], [-6.75, -1.82, 26.07], [-6.28, -5.03, 23.67], [-7.17, -2.42, 22.38], [-7.98, -3.55, 19.9], [-4.64, -2.71, 20.48], [-5.38, 0.12, 29.31], [-2.18, 0.77, 28.3], [-3.56, -1.17, 26.92], [-4.01, 2.05, 26.07], [-3.57, -1.18, 23.56], [-0.62, -0.87, 22.72], [-4.72, 1.06, 19.87], [-7.28, -6.43, 20.72]], "largest_force_eV_per_A": 0.027}, "notes_on_the_results": {"warnings": ["The interface has rearranged, moving an atom of Pd in BaPd by 1.8 Å. The work includes that, and another search could end elsewhere."]}, "run_times": ["structure search with the learned potential PET-MAD and D3 (52 atoms): 65 s on 16 vCPUs (Intel Xeon).", "r²SCAN+rVV10 relaxation of a slab in our DFT code, 2 runs (16 to 52 atoms): 39 to 231 s each on 16 vCPUs (AMD EPYC).", "r²SCAN+rVV10 single point of a slab in our DFT code, 2 runs (16 to 52 atoms): 29 to 227 s each on 16 vCPUs (AMD EPYC).", "r²SCAN+rVV10 relaxation of a slab in our DFT code (36 atoms): 39 s on 16 vCPUs (AMD EPYC).", "r²SCAN+rVV10 single point of a slab in our DFT code (36 atoms): 32 s on 16 vCPUs (AMD EPYC)."]}